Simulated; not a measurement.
{"formula": "ScAuZn3", "space_group": "Imm2", "property": "Bader charges", "method": {"name": "r²SCAN, with Bader's analysis of the density", "program": "our DFT code", "known_error": "In our tests on over 100 crystals, our DFT code's and VASP's mean charges of an element differed by 0.01 e in the median, and by about 0.3 e at most, in perchlorates, where our DFT code's match a calculation with all the electrons."}, "notes": ["Sites are numbered by element in the order of the structure's list, and are given only where an element's atoms differ by 0.05 e or more.", "A Bader charge is not an oxidation state: in a salt it's usually smaller, and in an alloy it also counts how the atoms share the space.", "Our own script averages the atoms' charges, and gives any maximum of the density on a bond between two like atoms of a non-metal or metalloid to those atoms.", "Electrons between the atoms, as in an electride, count as an atom's unless the density has a maximum there.", "The values leave out spin–orbit coupling."], "structure": {"cell": {"a": 4.438, "b": 6.097, "c": 6.093}, "sites": [["Sc", "2a", 0, 0, 0], ["Au", "2b", 0, 0.5, 0.2014], ["Zn", "2b", 0, 0.5, 0.793], ["Zn", "4d", 0, 0.197, 0.502]], "relaxed_in": "r²SCAN", "starting_structure": "a calculated one from the Alexandria database"}, "values": {"mean_charges_e": {"Sc": 1.56, "Au": -1.25, "Zn": -0.1}, "charges_of_unlike_sites_e": {"Zn1": -0.22, "Zn2": -0.05}, "mean_basin_volumes_Å3": {"Sc": 11.7, "Au": 24.0, "Zn": 15.6}}, "ground_state": {"method": "r²SCAN", "program": "our DFT code", "energy_above_hull_meV_per_atom": 68, "magnetic_order": "none"}, "run_times": {"this_property": ["Our DFT code, r²SCAN single point with Bader charges (5 atoms, 1,152 k-points): 30 s on 4 vCPUs (AMD EPYC)."]}}